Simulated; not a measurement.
{"formula": "BaYInO4", "space_group": "P2_1/c", "property": "electronic permittivity and Born charges", "method": {"name": "HSE06 perturbation theory, with the ions held, on the structure from r²SCAN", "program": "dft", "known_error": "In our tests of HSE06 on 19 crystals without moments, the electronic permittivity was typically 2% from the measured one, and at worst 35% too low."}, "notes": ["The indices and the reflectance, at normal incidence, hold well below the gap and above the vibrations, and the polarisability is by Clausius and Mossotti's relation. A single permittivity is a mean over directions, and the single index and the reflectance follow from the mean electronic permittivity. The principal indices are listed lowest first, and the birefringence is their spread.", "Tensors have x along a and y in the plane of a and b, and a Born tensor is that of the atom at its site's listed position, with a row for each direction of the field. An element's sites are numbered in the structure's order.", "The structure's stability wasn't tested in HSE06.", "The remaining notes are on the crystal's structure and ground state.", "The gap in r²SCAN is typically 20 to 30% too narrow, by our tests."], "structure": {"cell": {"a": 8.974, "b": 5.966, "c": 8.287, "beta": 104.37}, "sites": [["Ba", "4e", 0.1497, 0.2481, 0.0376], ["Y", "4e", 0.4596, 0.744, 0.5991], ["In", "4e", 0.1747, 0.7389, 0.2951], ["O", "4e", 0.0168, 0.0113, 0.2316], ["O", "4e", 0.1991, 0.6876, 0.0521], ["O", "4e", 0.3438, 0.0274, 0.8952], ["O", "4e", 0.4109, 0.567, 0.8298]], "relaxed_in": "r²SCAN", "starting_structure": "a guess, made by putting other elements into another crystal's structure, and relaxing or resizing it with learned potentials"}, "values": {"electronic_permittivity": 3.87, "refractive_index": 1.97, "principal_refractive_indices": [1.956, 1.966, 1.977], "birefringence": 0.021, "reflectance_below_the_gap": 0.106, "electronic_polarisability_Å3_per_formula_unit": 12.5, "electronic_permittivity_tensor": [[3.91, 0, -0.01], [0, 3.86, 0], [-0.01, 0, 3.83]], "born_charges_e": [{"site": "Ba", "mean": 2.71, "tensor": [[2.57, 0.03, -0.21], [0.03, 2.93, 0.03], [-0.19, 0.03, 2.64]]}, {"site": "Y", "mean": 3.62, "tensor": [[3.75, -0.05, 0.05], [-0.1, 3.67, 0.03], [0.03, -0.01, 3.45]]}, {"site": "In", "mean": 3.38, "tensor": [[3.53, -0.14, 0.07], [0.03, 3.2, -0.13], [0.07, -0.01, 3.41]]}, {"site": "O1", "mean": -2.4, "tensor": [[-2.4, 0.37, -0.01], [0.41, -2.61, 0.12], [-0.04, 0.14, -2.2]]}, {"site": "O2", "mean": -2.41, "tensor": [[-2.48, -0.19, 0.15], [-0.21, -2.05, -0.02], [0.18, 0, -2.72]]}, {"site": "O3", "mean": -2.45, "tensor": [[-2.75, -0.44, -0.13], [-0.43, -2.55, 0.07], [-0.14, 0.01, -2.03]]}, {"site": "O4", "mean": -2.46, "tensor": [[-2.22, 0.48, 0.08], [0.49, -2.59, 0.21], [0.09, 0.26, -2.56]]}]}, "ground_state": {"method": "r²SCAN", "program": "dft", "energy_above_hull_meV_per_atom": 0, "magnetic_order": "none"}, "run_times": {"this_property": ["HSE06 single point (28 atoms, 8 k-points): 21 s on 16 vCPUs (AMD EPYC).", "HSE06 DFPT permittivity and Born charges with their ground state (28 atoms, 8 k-points, further k-points of its own for the field's response): 98 s on 16 vCPUs (AMD EPYC).", "Together these used 32 vCPU-minutes."]}}